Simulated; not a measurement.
{"formula": "K2PbCl4", "space_group": "Pbam", "property": "refractive index and optical absorption", "method": {"name": "r²SCAN with spin–orbit coupling, by independent particles, with the shift that would give HSE06's gap without the coupling, and without excitons, local fields or phonons", "program": "dft", "known_error": "In our tests it missed 15 measured gaps of compounds of Tl, Pb or Bi by 0.4 eV on average, mostly too low, and eight refractive indices were 4% too high."}, "notes": ["Each transition is smeared by 0.1 eV, which limits how well an onset is placed.", "If this is a halide perovskite, its gap with the coupling is far too narrow: in our tests by 0.5 eV with germanium, and in static cubic cells by 1.1 to 2.1 with tin and 1.5 with lead.", "The remaining notes are on the crystal's structure and ground state.", "Without spin–orbit coupling, the gap in r²SCAN+rVV10 of a halide of Tl or Pb is typically about 10% too narrow.", "With spin–orbit coupling a gap in r²SCAN+rVV10 is usually too narrow, so it needn't be nearer the real one than the gap without."], "structure": {"cell": {"a": 7.739, "b": 12.482, "c": 4.423}, "sites": [["K", "4g", 0.0838, 0.3157, 0], ["Pb", "2b", 0, 0, 0.5], ["Cl", "4g", 0.2361, 0.0486, 0], ["Cl", "4h", 0.14, 0.7892, 0.5]], "relaxed_in": "r²SCAN+rVV10", "starting_structure": "a calculated one from the Alexandria database"}, "values": {"refractive_index_at_long_wavelengths": 1.78, "electronic_permittivity": 3.18, "refractive_index_at_589_nm": 1.83, "refractive_index_at_589_nm_by_polarisation": {"along a": 1.81, "along b": 1.84, "along c": 1.85}, "birefringence_at_long_wavelengths": 0.034, "birefringence_at_589_nm": 0.039, "abbe_number": 22, "onset_of_direct_absorption_at_1_per_μm_eV": 4.15, "onset_above_band_gap_eV": 0.39, "onset_of_direct_absorption_at_10_per_μm_eV": 4.35, "direct_absorption_at_589_nm_per_μm": 0, "efficiency_of_an_ideal_solar_cell_0.5_μm_thick_by_direct_absorption_percent": 0.0}, "ground_state": {"method": "r²SCAN+rVV10", "program": "dft", "energy_above_hull_meV_per_atom": 14, "magnetic_order": "none"}, "notes_on_the_results": {"notes": ["Every transition is moved up by 0.58 eV, which without the coupling would make the least direct gap 4.72 eV, as in HSE06. The coupling narrows r²SCAN's least direct gap by 0.57 eV, to 3.58 eV, which the shift makes 4.15 eV. It narrows r²SCAN's band gap by 0.49 eV, and the same change turns the 4.25 eV in HSE06 into 3.76 eV.", "All polarisations reach 1 per μm together, at 4.15 eV.", "Up to 11 eV, the mean ε₂, smoothed by 0.1 eV, has peaks of 2.2 at 4.8 eV, 4.5 at 6.1 eV and 3.6 at 7.6 eV.", "Without the coupling, by the same functional and shift, absorption would reach 1 per μm at 4.72 eV, which is 0.47 eV above its band gap of 4.25 eV; the spread between polarisations would be 0.64 eV; the index at 589 nm would be 1.80; the Abbe number would be 27.0; a film's efficiency would be 0.0%."]}, "run_times": {"this_property": ["r²SCAN single point, 2 runs (14 atoms): 12 s (30 k-points) and 16 s (135 k-points) on 4 vCPUs (Intel Xeon 6975P-C).", "r²SCAN single point with band energies, 2 runs (14 atoms, 30 k-points): 19 s (bands at 28 k-points) and 31 s (bands at 50 k-points) on 4 vCPUs (Intel Xeon 6975P-C).", "HSE06 single point with band energies (14 atoms, 18 k-points, bands at 6 k-points): 14 s on 16 vCPUs (AMD EPYC).", "r²SCAN+SOC single point with band energies (14 atoms, 30 k-points, with a search for the band edges over many further k-points): 8 s on 16 vCPUs (AMD EPYC).", "r²SCAN+SOC single point with independent-particle optics (14 atoms, 48 k-points, 1,296-point k-mesh for the optics, 270 bands): 4.6 min on 16 vCPUs (AMD EPYC).", "r²SCAN single point with independent-particle optics (14 atoms, 48 k-points, 1,296-point k-mesh for the optics, 135 bands): 74 s on 16 vCPUs (Intel Xeon).", "r²SCAN single point with independent-particle optics (14 atoms, 48 k-points, 24-point k-mesh for the optics, 135 bands, k·p interpolation between the k-points): 74 s on 4 vCPUs (Intel Xeon).", "Together these used 1.8 vCPU-hours."]}}